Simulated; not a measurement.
{"formula": "Sr2CoMoO6", "space_group": "P-1", "property": "phonon spectrum", "method": {"name": "harmonic phonons by finite displacements in r²SCAN+U", "program": "Our DFT code for the forces and phonopy 4.13 for the interpolation, with our own scripts for the force constants and sums", "known_error": "In our tests of r²SCAN, 11 of 136 crystals with a measured structure had an imaginary mode, and in 7 crystals whose lowest mode was at 20i to 73i cm⁻¹, VASP's lay within 9 cm⁻¹ of it."}, "notes": ["The force constants are from frozen waves at 8 distinct wavevectors, on a superlattice that is at least 11 Å across.", "The LO–TO splitting is from Born charges and ε∞ found by perturbation theory in our DFT code with PBEsol+U, on the crystal as relaxed in PBEsol+U, with a U of 3.32 eV on Co and 4.38 eV on Mo, so the longitudinal modes and the highest frequency are less sure than the rest.", "The zone's boundary is listed only where a wave doubles the cell.", "The dispersion's lines are in the reciprocal axes of the conventional cell, and run from Γ up to the wave that doubles the primitive cell. A point with * is interpolated, which is least sure for the lowest branches, and can make a real mode imaginary. At ζ = 0 the longitudinal modes have their shift for that direction.", "A negative frequency is an imaginary one.", "Wavevectors q are in the reciprocal axes of the conventional cell.", "The remaining notes are on the crystal's structure and ground state.", "In our tests on oxides, the gap in r²SCAN with a U missed measured ones by 0.5 eV on average, and was about as often too wide as too narrow.", "r²SCAN+U can choose the wrong magnetic order, or give one to a crystal that really has none.", "With a U, an order of the d orbitals can distort a crystal far more than it really does."], "caution": "Some of these results are doubtful; see the notes after them.", "values": {"has_imaginary_modes": true, "most_imaginary_frequency_cm-1": -35, "most_imaginary_at": "q = (1/2, 1/2, 1/2)", "highest_frequency_cm-1": 803, "optical_frequencies_at_gamma_cm-1": [53, 58, 130, 131, 134, 137, 144, 159, 185, 212, 226, 234, 252, 258, 296, 332, 338, 346, 430, 438, 445, 544, 547, 591, 598, 607, 803], "frequencies_at_zone_boundary_cm-1": {"q = (1/2, 1/2, 1/2)": [-35, 81, 88, 102, 113, 133, 136, 148, 154, 161, 215, 216, 223, 244, 255, 258, 286, 294, 379, 386, 399, 405, 447, 467, 533, 587, 600, 616, 714, 782], "q = (1/2, 1/2, 0)": [56, 85, 92, 96, 101, 125, 136, 141, 161, 163, 219, 226, 235, 240, 241, 252, 269, 302, 387, 392, 392, 395, 452, 466, 533, 591, 596, 613, 714, 782], "q = (0, 1/2, 1/2)": [69, 89, 94, 100, 105, 123, 144, 158, 171, 178, 206, 215, 231, 239, 240, 242, 267, 279, 357, 367, 413, 424, 439, 451, 512, 514, 608, 615, 764, 789], "q = (0, 1/2, 0)": [69, 81, 92, 101, 111, 118, 144, 145, 161, 170, 196, 200, 208, 228, 234, 254, 265, 314, 336, 348, 404, 420, 449, 472, 510, 526, 601, 612, 765, 793], "q = (1/2, 0, 1/2)": [69, 87, 93, 98, 109, 118, 135, 140, 165, 173, 192, 204, 212, 226, 237, 255, 284, 291, 340, 345, 407, 423, 455, 465, 509, 522, 604, 610, 766, 792], "q = (1/2, 0, 0)": [73, 80, 90, 100, 114, 127, 148, 154, 164, 180, 203, 204, 225, 236, 237, 250, 267, 292, 346, 353, 408, 426, 439, 457, 513, 520, 605, 614, 764, 790], "q = (0, 0, 1/2)": [85, 87, 93, 97, 100, 111, 136, 140, 163, 183, 220, 222, 228, 232, 240, 252, 263, 303, 388, 390, 392, 395, 453, 465, 539, 590, 593, 614, 716, 780]}, "dispersion_cm-1": {"(ζ, 0, 0)": {"ζ = 0": [0, 0, 0, 53, 58, 130, 134, 134, 144, 154, 164, 185, 216, 228, 237, 257, 274, 296, 336, 345, 430, 430, 438, 445, 544, 547, 595, 607, 728, 803], "ζ = 1/4*": [48, 57, 82, 110, 114, 122, 132, 138, 143, 152, 166, 200, 220, 242, 251, 255, 265, 292, 334, 344, 426, 433, 438, 448, 527, 532, 601, 612, 742, 801], "ζ = 1/2": [73, 80, 90, 100, 114, 127, 148, 154, 164, 180, 203, 204, 225, 236, 237, 250, 267, 292, 346, 353, 408, 426, 439, 457, 513, 520, 605, 614, 764, 790]}, "(0, ζ, 0)": {"ζ = 0": [0, 0, 0, 53, 58, 130, 132, 134, 141, 144, 169, 185, 213, 229, 237, 256, 276, 296, 332, 342, 430, 438, 441, 445, 544, 547, 592, 601, 735, 803], "ζ = 1/4*": [42, 59, 92, 103, 116, 122, 128, 129, 142, 148, 151, 200, 212, 230, 248, 260, 267, 303, 332, 336, 421, 430, 446, 460, 527, 532, 598, 609, 746, 801], "ζ = 1/2": [69, 81, 92, 101, 111, 118, 144, 145, 161, 170, 196, 200, 208, 228, 234, 254, 265, 314, 336, 348, 404, 420, 449, 472, 510, 526, 601, 612, 765, 793]}, "(0, 0, ζ)": {"ζ = 0": [0, 0, 0, 53, 58, 130, 134, 137, 139, 144, 171, 185, 219, 227, 237, 257, 273, 296, 337, 340, 430, 438, 439, 445, 544, 547, 597, 598, 729, 803], "ζ = 1/4*": [67, 70, 97, 112, 113, 121, 129, 139, 141, 158, 173, 209, 218, 232, 241, 249, 261, 299, 349, 352, 424, 427, 449, 454, 542, 561, 594, 594, 731, 798], "ζ = 1/2": [85, 87, 93, 97, 100, 111, 136, 140, 163, 183, 220, 222, 228, 232, 240, 252, 263, 303, 388, 390, 392, 395, 453, 465, 539, 590, 593, 614, 716, 780]}}, "density_of_states": {"bin_width_cm-1": 50, "percent_of_modes": [1, 11, 14, 11, 13, 9, 3, 6, 7, 5, 5, 4, 4, 0, 3, 4, 0], "percent_imaginary": 0.1}, "mean_frequency_cm-1": null, "zero_point_energy_meV_per_atom": null, "vibrational_entropy_J_per_K_mol_atoms": null, "isochoric_heat_capacity_J_per_K_mol_atoms": null}, "structure": {"cell": {"a": 5.573, "b": 5.582, "c": 5.591, "alpha": 119.51, "beta": 119.88, "gamma": 90.26}, "sites": [["Sr", "2i", 0.2522, 0.747, 0.4996], ["Co", "1a", 0, 0, 0], ["Mo", "1e", 0.5, 0.5, 0], ["O", "2i", 0.2219, 0.7017, 0.9925], ["O", "2i", 0.2752, 0.2067, 0.9616], ["O", "2i", 0.2832, 0.2809, 0.5206]], "relaxed_in": "r²SCAN+U (U = 2.3 eV on Co and 2.7 eV on Mo)", "starting_structure": "a calculated one from the Materials Project"}, "measured": ["The measured heat capacity is 21.27 J/(K·mol of atoms), at 298.15 K, by relaxation and adiabatic calorimetry, for the crystal whose published structure has space group I4/m (Sereda et al., Physical Chemistry Chemical Physics, 2018).", "The measured standard entropy is 24.44 J/(K·mol of atoms), at 298.15 K, by relaxation and adiabatic calorimetry, for the crystal whose published structure has space group I4/m (Sereda et al., Physical Chemistry Chemical Physics, 2018).", "A measured heat capacity is at constant pressure, and so tends to lie above one at constant volume. It also includes any share of the spins and of the conduction electrons.", "A measured entropy includes any share of the spins and of the conduction electrons, and what expansion adds, which a value at a fixed volume leaves out."], "ground_state": {"method": "r²SCAN+U", "program": "our DFT code", "energy_above_hull_meV_per_atom": 0, "magnetic_order": "antiferromagnetic"}, "notes_on_the_results": {"notes": ["There are imaginary modes at 1 of the 8 wavevectors that were calculated. The lowest calculated mode is 35i cm⁻¹ at q = (1/2, 1/2, 1/2). It has 62% of its kinetic energy on O and 38% on Sr. O moves furthest. So the crystal would distort at 0 K, unless zero-point motion prevents it. Heat can make such a structure stable, which harmonic phonons can't show.", "The optical frequencies at Γ are without the shift of the longitudinal modes, which takes none above the highest.", "The sums over the modes don't count as values, since they need every mode to be real. With every imaginary mode, which is 0.1% of all, taken as a real one of the same size, the sums over the zone give a mean frequency of 312 cm⁻¹, a zero-point energy of 58.1 meV per atom, and at 298 K an entropy of 23.0 and a heat capacity of 20.1 J/(K·mol of atoms). The lowest gap in the spectrum runs from 319 to 329 cm⁻¹.", "The forces are those of its calculated antiferromagnetic order at 0 K.", "Its d or f orbitals are ordered, and how its modes split depends on which of their states the search found.", "The remaining notes are on the crystal's structure and ground state.", "The crystal's relaxation began in space group I4/m with 10 atoms in the primitive cell, and didn't keep that symmetry."]}, "run_times": {"this_property": ["Our DFT code, r²SCAN+U single point, 151 runs (spin-polarised): from 31 s (20 atoms, 108 k-points) to 3.2 min (40 atoms, 54 k-points) on 16 vCPUs, summing to 4.3 h.", "Our DFT code, PBEsol+U single point, 4 runs (20 atoms, spin-polarised): from 14 s (24 k-points, light settings) to 37 s (32 k-points) on 4 vCPUs (AMD EPYC), summing to 92 s.", "Our DFT code, PBEsol+U search for the lowest filling of the orbitals, 2 runs (20 atoms, 12 k-points, spin-polarised, light settings): 11 s to 1.7 min each on 4 vCPUs (AMD EPYC).", "Our DFT code, PBEsol+U relaxation, 2 runs (20 atoms, spin-polarised): 48 s (168 k-points, 2 steps) and 61 s (32 k-points, 16 steps) on 16 vCPUs (AMD EPYC).", "Our DFT code, PBEsol+U single point with band energies, 2 runs (20 atoms, 168 k-points, spin-polarised): 28 s (bands at 21 k-points) and 38 s (bands at 134 k-points) on 16 vCPUs (AMD EPYC).", "Our DFT code, PBEsol+U DFPT permittivity and Born charges with their ground state (20 atoms, 75 k-points, 144-point k-mesh for the field's response in a reduced basis, spin-polarised): 5.2 min on 16 vCPUs (AMD EPYC).", "phonopy, phonon spectrum and thermal properties from given force constants (10 atoms): 6 s on 4 vCPUs (Intel Xeon).", "phonopy, phonon density of states from given force constants (10 atoms): 4 s on 4 vCPUs (Intel Xeon).", "phonopy, phonon dispersion from given force constants (10 atoms): 2 s on 4 vCPUs (Intel Xeon).", "Together these used 72 vCPU-hours."]}}